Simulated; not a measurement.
{"formula": "LiScOS", "space_group": "P2_1/c", "property": "spin–orbit splittings at the band edges", "method": {"name": "r²SCAN with spin–orbit coupling", "program": "dft", "known_error": "In our tests on 11 semiconductors with no atom heavier than tellurium, r²SCAN's split-off energies were typically 5% under the measured ones (in Carrier and Wei, arXiv:cond-mat/0403409), while its gaps are usually too narrow, and its spin splittings have had only one test against measurement (Sakano et al., arXiv:1205.3005)."}, "notes": ["The bands, and so the gap, were made self-consistent with spin–orbit coupling, with no atom moved.", "The crystal has an inversion, which with time reversal keeps every level twofold, so no band's spins are split.", "Coordinates of k are in the reciprocal axes of the conventional cell.", "The remaining notes are on the crystal's structure and ground state.", "The gap in r²SCAN is typically 20 to 30% too narrow, by our tests."], "structure": {"cell": {"a": 6.072, "b": 6.709, "c": 5.939, "beta": 100.35}, "sites": [["Li", "4e", 0.0785, 0.2403, 0.4151], ["Sc", "4e", 0.4785, 0.6229, 0.2744], ["O", "4e", 0.3687, 0.1483, 0.8882], ["S", "4e", 0.212, 0.6003, 0.864]], "relaxed_in": "r²SCAN", "starting_structure": "a calculated one from the Open Quantum Materials Database"}, "values": {"r²SCAN_gap_without_the_coupling_eV": 3.08, "r²SCAN_gap_with_the_coupling_eV": 3.08, "valence_top_at": "Γ", "conduction_bottom_at": "near k = (0.35, 0, −0.4)", "valence_spin_splitting_meV": 0, "valence_spin_splitting_coefficient_α_eV_Å": 0, "conduction_spin_splitting_meV": 0, "conduction_spin_splitting_coefficient_α_eV_Å": 0}, "ground_state": {"method": "r²SCAN", "program": "dft", "energy_above_hull_meV_per_atom": 65, "magnetic_order": "none"}, "notes_on_the_results": {"notes": ["Without the coupling, neither edge is a threefold level that lies clear of the other bands, so no split-off energy is given."]}, "run_times": {"this_property": ["r²SCAN+SOC single point with band energies (16 atoms, 36 k-points, with a search for the band edges over many further k-points): 10 s on 16 vCPUs (Intel Xeon)."]}}